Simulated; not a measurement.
{"formula": "KFeS2", "space_group": "C2/c", "property": "infrared spectrum", "method": {"name": "r²SCAN, from the harmonic vibrations at Γ and the Born charges, with those charges from Berry phases, and with the electronic permittivity in HSE06", "program": "dft", "known_error": "In our tests of r²SCAN on 200 measured infrared and Raman lines of 41 crystals, half of the frequencies were within 1.6% and nine in ten within 7%, soft ones worst, but no intensity was compared with a measurement; none of those tests was on a magnet."}, "notes": ["In our tests HSE06's electronic permittivity was 5% below the measured one in MnO, and 7 to 25% below PBEsol+U's in four oxides.", "By symmetry, the optical modes are 5Ag + 7Bg, seen in Raman spectra alone; and 4Au + 5Bu, seen in infrared spectra alone.", "Only a few kinds of bond are examined in naming a mode's motion, so it may also stretch others.", "The lines are at their harmonic, transverse frequencies. Stability away from Γ wasn't calculated. Intensities are areas, averaged over directions and for a mole of the formula as it's written. A relative one has the largest as 100, and is null where symmetry forbids the line. Brackets give the direction of the field that is absorbed. Only the main shares of the kinetic energy are given.", "The remaining notes are on the crystal's structure and ground state.", "r²SCAN can choose the wrong magnetic order, or give one to a crystal that really has none."], "caution": "The crystal's structure or ground state is in some doubt; see the notes after the results.", "structure": {"cell": {"a": 7.086, "b": 11.338, "c": 5.42, "beta": 113.23}, "sites": [["K", "4e", 0, 0.1423, 0.25], ["Fe", "4e", 0, 0.5036, 0.25], ["S", "8f", 0.1949, 0.3911, 0.1067]], "relaxed_in": "r²SCAN", "starting_structure": "a measured one from the Crystallography Open Database"}, "values": {"infrared_active_lines": 9, "strongest_line_cm-1": 310, "its_intensity_km_per_mol": 348, "total_intensity_km_per_mol": 724, "highest_polar_longitudinal_frequency_cm-1": 401, "lines": [{"frequency_cm-1": 51, "symmetry": "Bg", "relative_intensity": null, "raman_active": true, "kinetic_energy": "S 73%, K 27%"}, {"frequency_cm-1": 91, "symmetry": "Bu (⊥ b)", "relative_intensity": 13, "raman_active": false, "kinetic_energy": "K 75%"}, {"frequency_cm-1": 92, "symmetry": "Au (∥ b)", "relative_intensity": 15, "raman_active": false, "kinetic_energy": "K 74%"}, {"frequency_cm-1": 93, "symmetry": "Bg", "relative_intensity": null, "raman_active": true, "kinetic_energy": "K 74%, S 26%"}, {"frequency_cm-1": 100, "symmetry": "Ag", "relative_intensity": null, "raman_active": true, "kinetic_energy": "K 97%"}, {"frequency_cm-1": 104, "symmetry": "Bu (⊥ b)", "relative_intensity": 18, "raman_active": false, "kinetic_energy": "K 75%"}, {"frequency_cm-1": 107, "symmetry": "Bg", "relative_intensity": null, "raman_active": true, "kinetic_energy": "K 98%"}, {"frequency_cm-1": 128, "symmetry": "Ag", "relative_intensity": null, "raman_active": true, "kinetic_energy": "Fe 63%, S 37%"}, {"frequency_cm-1": 136, "symmetry": "Bg", "relative_intensity": null, "raman_active": true, "kinetic_energy": "Fe 63%, S 36%"}, {"frequency_cm-1": 156, "symmetry": "Bu (⊥ b)", "relative_intensity": 0, "raman_active": false, "kinetic_energy": "S 89%"}, {"frequency_cm-1": 157, "symmetry": "Au (∥ b)", "relative_intensity": 0, "raman_active": false, "kinetic_energy": "S 89%"}, {"frequency_cm-1": 171, "symmetry": "Ag", "relative_intensity": null, "raman_active": true, "kinetic_energy": "S 96%"}, {"frequency_cm-1": 239, "symmetry": "Bg", "relative_intensity": null, "raman_active": true, "kinetic_energy": "Fe 55%, S 45%"}, {"frequency_cm-1": 285, "symmetry": "Au (∥ b)", "relative_intensity": 0, "raman_active": false, "kinetic_energy": "S 100%"}, {"frequency_cm-1": 295, "symmetry": "Ag", "relative_intensity": null, "raman_active": true, "kinetic_energy": "S 64%, Fe 36%", "motion": "stretches Fe–S"}, {"frequency_cm-1": 301, "symmetry": "Bg", "relative_intensity": null, "raman_active": true, "kinetic_energy": "S 63%, Fe 36%", "motion": "stretches Fe–S"}, {"frequency_cm-1": 310, "symmetry": "Bu (⊥ b)", "relative_intensity": 100, "raman_active": false, "kinetic_energy": "Fe 51%, S 49%", "motion": "stretches Fe–S"}, {"frequency_cm-1": 363, "symmetry": "Ag", "relative_intensity": null, "raman_active": true, "kinetic_energy": "S 100%", "motion": "stretches Fe–S"}, {"frequency_cm-1": 378, "symmetry": "Bu (⊥ b)", "relative_intensity": 37, "raman_active": false, "kinetic_energy": "S 56%, Fe 43%", "motion": "stretches Fe–S"}, {"frequency_cm-1": 383, "symmetry": "Au (∥ b)", "relative_intensity": 25, "raman_active": false, "kinetic_energy": "S 59%, Fe 41%", "motion": "stretches Fe–S"}, {"frequency_cm-1": 390, "symmetry": "Bg", "relative_intensity": null, "raman_active": true, "kinetic_energy": "S 55%, Fe 45%", "motion": "stretches Fe–S"}]}, "ground_state": {"method": "r²SCAN", "program": "dft", "energy_above_hull_meV_per_atom": 0, "magnetic_order": "antiferromagnetic"}, "notes_on_the_results": {"notes": ["The Born charges, as means over directions and each element's atoms, are 1.29 for K, 1.51 for Fe and −1.40 for S. A line's dipole needn't follow from the mean Born charges, since their principal values run from 0.80 to 2.65 for Fe and from −1.98 to −0.43 for S.", "The remaining notes are on the crystal's structure and ground state.", "Without a U, the gap in r²SCAN of a compound with moments on an open d shell can be several times too narrow."]}, "run_times": {"this_property": ["r²SCAN finite-difference Γ-point phonons with their ground state (8 atoms, 105 k-points, spin-polarised): 81 s on 16 vCPUs (AMD EPYC).", "r²SCAN single point with Berry-phase polarisation, 13 runs (8 atoms, 252 k-points, spin-polarised): 11 to 31 s each on 16 vCPUs, summing to 4.1 min.", "HSE06 single point (8 atoms, 45 k-points, spin-polarised): 31 s on 16 vCPUs (AMD EPYC).", "HSE06 DFPT permittivity and Born charges with their ground state (8 atoms, 45 k-points, further k-points of its own for the field's response, spin-polarised): 2.5 min on 32 vCPUs (AMD EPYC).", "Together these used 3.0 vCPU-hours."]}}